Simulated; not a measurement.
{"formula": "MnZr4S8", "space_group": "F-43m", "property": "Bader charges", "method": {"name": "r²SCAN, with Bader's analysis of the density", "program": "our DFT code", "known_error": "In our tests on over 100 crystals, our DFT code's and VASP's mean charges of an element differed by 0.01 e in the median, and by about 0.3 e at most, in perchlorates, where our DFT code's match a calculation with all the electrons."}, "notes": ["Sites are numbered by element in the order of the structure's list, and are given only where an element's atoms differ by 0.05 e or more.", "A Bader charge is not an oxidation state: in a salt it's usually smaller, and in an alloy it also counts how the atoms share the space.", "Our own script averages the atoms' charges, and gives any maximum of the density on a bond between two like atoms of a non-metal or metalloid to those atoms.", "Electrons between the atoms, as in an electride, count as an atom's unless the density has a maximum there.", "The remaining notes are on the crystal's structure and ground state.", "Without a U, r²SCAN can turn an insulating sulfide or selenide with moments into a metal, as r²SCAN did GaV₄S₈ in our tests, though most such metals had no gap in HSE06 either.", "r²SCAN can give a metal moments that are too large, or that the real one lacks, and can choose the wrong order."], "values": {"mean_charges_e": {"Mn": 1.27, "Zr": 2.08, "S": -1.2}, "charges_of_unlike_sites_e": {"S1": -1.26, "S2": -1.15}, "mean_basin_volumes_Å3": {"Mn": 14.3, "Zr": 12.9, "S": 28.4}}, "structure": {"cell": {"a": 10.541}, "sites": [["Mn", "4a", 0, 0, 0], ["Zr", "16e", 0.3804, 0.3804, 0.3804], ["S", "16e", 0.1309, 0.1309, 0.1309], ["S", "16e", 0.6215, 0.6215, 0.6215]], "relaxed_in": "r²SCAN", "starting_structure": "a calculated one, made by putting other elements into a structure from the Materials Project or the Crystallography Open Database and relaxing it with the learned potential PET-OMat"}, "ground_state": {"method": "r²SCAN", "program": "our DFT code", "energy_above_hull_meV_per_atom": 14, "magnetic_order": "antiferromagnetic"}, "run_times": {"this_property": ["Our DFT code, r²SCAN single point with Bader charges (26 atoms, 216 k-points, spin-polarised): 90 s on 16 vCPUs (AMD EPYC)."]}}